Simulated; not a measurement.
{"material": "amorphous Zn₅₃Sn₃₈Ga₉ oxide", "nominal_atomic_percent": {"Ga": 3.71, "O": 58.76, "Sn": 15.67, "Zn": 21.86}, "how_its_cells_were_made": "The learned potential PET-MAD-S 1.6 cooled 6 melts of about 101 atoms (starting temperature 3300 to 4100 K) at 72 to 220 K/ps, with its pressure corrected to DFT's, to 45% of their starting temperature, and then to 300 K in a few ps. VASP, in r²SCAN+rVV10 without spin, then relaxed each glass's atoms and volume at 0 K. Springs kept the hot anions from pairing. So fast a quench leaves more disorder than a real glass has, and the composition may really crystallise or unmix.", "cells": 6, "density": {"method": "The volume that VASP's r²SCAN+rVV10 gave after the learned potential's quench.", "known_error": "It was 4% from the measured density (root mean square) in 45 oxide glasses and dense films.", "g_per_cm3": 6.07}, "thermal_conductivity": {"method": "Calculated by the harmonic theory of Allen and Feldman, in r²SCAN+rVV10 without spin, by our plane-wave PAW DFT code. That relaxed each cell's atoms again at its volume, to 0.003 eV/Å, and found its force constants by perturbation theory, at 500 eV and Γ. They were interpolated to 4×4×4 wavevectors, with the long-ranged forces of the Born charges. A mode's diffusivity sums its couplings to the others by the heat flux, and we gave that sum's delta function a Gaussian's standard deviation of 0.98 to 1 meV, which is four spacings of the lower half of the modes. The modes have Bose–Einstein statistics, and the structure is frozen at every temperature. Anharmonicity, the long free paths of sound waves, any electrons' heat and a film's interfaces are left out.", "known_error": "It usually reads low, and it failed its check on films. For about 55 bulk oxide glasses at room temperature, it gave a median 0.8 of the measured value, and 0.65 to 1.1 for eight in ten. About a quarter of those were measured as diffusivities, which we multiplied by our own heat capacities. For 19 oxide and nitride films the median was 0.8 too, but that range was 0.5 to 1.6, and it predicted the changes between one laboratory's films no better than assuming none. In–Zn and In–Ga–Zn oxides read 0.45 to 0.75, and no oxide of Hf or Zr could be checked. Other temperatures are nearly unchecked, and the cold values can be much lower still, as Si₃N₄'s was at 100 K.", "numerical_tests": "In tests on three to fourteen oxide cells each, other k-points, a higher cutoff or HSE06 moved the value at 300 K by under 2%. Twice the atoms moved Al₂O₃'s by 2%, and SiO₂'s by −1 ± 8%. VASP's force constants, with our own sum, agreed within 3% in two cells.", "cautions": ["Some of these results are doubtful; see the notes after them."], "at_300_k_w_per_m_k": 0.812, "its_standard_error_over_the_cells": 0.01, "by_cell_at_300_k_w_per_m_k": {"1": 0.815, "2": 0.817, "3": 0.854, "4": 0.829, "5": 0.787, "6": 0.773}, "thermal_diffusivity_at_300_k_mm2_per_s": 0.31, "by_temperature_w_per_m_k": {"100 K": 0.459, "150 K": 0.602, "200 K": 0.699, "250 K": 0.766, "300 K": 0.812, "400 K": 0.869, "500 K": 0.9, "600 K": 0.918}, "notes_on_the_results": {"cautions": ["In cells 2 and 3, the Bragg reflections are near or over our limit for a glass, so there may be some crystalline order."]}}, "minimum_thermal_conductivity": {"method": "Cahill and Pohl's formula, for comparison, with the speeds of sound from Voigt's averages of VASP's r²SCAN+rVV10 elastic constants. For those a learned potential proposed how the ions follow a strain.", "known_error": "For about 75 oxides and nitrides, the value at 300 K was a median 1.0 times the measured one, and 0.7 to 1.6 for eight in ten. Such cells' Young's moduli average about a fifth under the measured ones, so the speeds are probably a tenth low.", "longitudinal_and_transverse_speeds_km_per_s": [5.17, 2.61], "at_300_k_w_per_m_k": 0.96, "at_high_temperature_w_per_m_k": 1.1}, "thermodynamics": {"method": "Our harmonic sums over the same r²SCAN+rVV10 modes of our DFT code, at constant volume.", "known_error": "They weren't checked against measurements. They leave out anharmonicity, expansion, the glass transition and the configurational entropy.", "heat_capacity_j_per_g_k": {"100 K": 0.193, "150 K": 0.28, "200 K": 0.347, "250 K": 0.396, "300 K": 0.432, "400 K": 0.477, "500 K": 0.502, "600 K": 0.517}, "vibrational_entropy_at_300_k_j_per_k_and_mole_of_atoms": 21.5, "zero_point_energy_mev_per_atom": 63.6}, "vibrations": {"method": "Our sums over the same harmonic r²SCAN+rVV10 modes and Allen–Feldman diffusivities of our DFT code, with the cells pooled. A participation ratio is 1 where all atoms share a mode's energy equally.", "known_error": "They weren't checked against measurements. In four cells of various glasses, VASP's wavenumbers agreed within about 5 cm⁻¹ (root mean square). So small a cell describes the lowest band poorly, and overstates a localised mode's participation ratio.", "columns": ["per cent of the modes", "their mean diffusivity in mm²/s", "per cent of the conductivity at 300 K", "their mean participation ratio at Γ", "per cent of the infrared intensity at Γ, by the Born charges of every cell"], "by_wavenumber_per_cm": {"0 to 50": [1.8, 0.814, 6.2, 0.13, 0.3], "50 to 100": [8.9, 0.46, 16.7, 0.28, 1.4], "100 to 150": [12.0, 0.396, 19.2, 0.33, 2.1], "150 to 200": [9.9, 0.382, 14.9, 0.38, 3.9], "200 to 250": [8.9, 0.313, 10.6, 0.4, 5.3], "250 to 300": [7.8, 0.232, 6.5, 0.38, 6.6], "300 to 350": [6.2, 0.188, 4.0, 0.31, 10.4], "350 to 400": [5.6, 0.191, 3.4, 0.24, 11.9], "400 to 450": [5.9, 0.214, 3.8, 0.22, 13.8], "450 to 500": [6.2, 0.239, 4.1, 0.25, 13.5], "500 to 550": [6.1, 0.236, 3.6, 0.24, 9.4], "550 to 600": [5.7, 0.223, 2.9, 0.23, 8.4], "600 to 650": [5.6, 0.198, 2.3, 0.19, 6.2], "650 to 700": [4.8, 0.152, 1.3, 0.15, 3.6], "700 to 750": [3.2, 0.085, 0.4, 0.09, 2.2], "750 to 800": [1.2, 0.038, 0.1, 0.04, 1.0], "800 to 850": [0.1, 0.004, 0.0, 0.02, 0.1], "850 to 900": [0.1, 0.006, 0.0, 0.01, 0.1]}}, "dielectric_response": {"method": "Perturbation theory in r²SCAN+rVV10 by our DFT code, on a shifted 2×2×2 mesh, with the ions' part from the harmonic modes at Γ. One soft mode can dominate that part in a cell, so these are medians over every cell.", "known_error": "These weren't themselves checked against measurements. In 356 oxide cells both constants were a median 2% above those of a method in VASP, whose static constant erred by about 25% against measured oxides. That one was 1.6 to 1.8 times too high for five of nine films with much La or Zr, and only 0.4 to 0.6 of the four highest measured constants, those of Nb₂O₅, SrTa₂O₆, LaLuO₃ and a bismuth borate.", "electronic_dielectric_constant": 4.17, "static_dielectric_constant": 15.1, "mean_born_charges_e": {"Ga": 2.99, "O": -2.06, "Sn": 3.95, "Zn": 2.19}}, "notes_on_the_results": {"remarks": ["1 of the 6 melts showed Bragg peaks at first, and ended amorphous only when cooled again, faster."]}, "run_times": ["r²SCAN+rVV10 relaxation, perturbation theory with a field and Allen–Feldman sums in our DFT code, 6 runs (97 to 102 atoms): 653 to 891 s each on 16 vCPUs (AMD EPYC)."]}